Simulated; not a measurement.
{"material": "Pd₂Si on F-terminated diamond(111)", "family": "contacts to diamond", "design": {"semiconductor": "diamond", "face": "(111)", "contact": "Pd2Si", "termination": "F"}, "name": "Pd₂Si on F-terminated diamond(111)", "semiconductor": "diamond", "semiconductor_face": "(111)", "contact": "Pd2Si", "contact_structure": "Fe₂P type", "contact_space_group": "P-62m", "spin": "none, so any magnetic order is left out", "terminating_element": "F", "segregated_element": null, "method": "Periodic cells of alternating semiconductor and contact, each with two interfaces and its own orientation of the contact, which takes the strain. The learned potential PET-MAD chose each cell's endings and arrangement. Our DFT code then relaxed all but the semiconductor's middle in r²SCAN (PAW, 480 eV). A barrier joins r²SCAN's Fermi level to the bulk's HSE06 band edges through the electrostatic potential in that middle, with spin–orbit coupling in the valence edge. It and the interface energy are means of the cell's two interfaces. The interface energy is against the bulk semiconductor and the strained contact, whose strain energy is the learned potential's, at the chemical potentials given, which are in the middle of any range that is left free, and against the pure element for any added atoms. That with no reservoir has each cell at the potentials that favour it least, of those that the two crystals allow. A relaxation has settled once its forces are under 0.12 eV/Å and the next step promises under 0.03 eV, or once they are under 0.35 eV/Å and two steps have gained under 0.03 eV.", "check_against_measurements": {"summary": "This method failed its comparison with measurements on such contacts. Against published hole barriers of 38 contacts on bare or terminated diamond, it was 0.62 eV off (root mean square), and 0.31 eV too high on average. The difference between two contacts or terminations was 0.66 eV off, which ties with the 0.67 eV of predicting none. Compounds and interface energies are unchecked. That comparison came before terminated faces were made to keep their order, and a rerun of most of those cases was no better. The calculated gap is 5.30 eV, against a measured 5.47 (as quoted by Baumann and Nemanich, Journal of Applied Physics 83, 2072, 1998). So these values are this method's, and aren't known to be a real contact's.", "properties": {}}, "notes": ["with one cell, the barrier is that of the arrangement found, and another search could give a different one", "the interface energy includes the added atoms' binding, against their own gas or crystal, so it can be negative", "every interface is clean and at 0 K; the search lets the outer 3 to 4 Å of each crystal mix, which for a reactive metal can take up most or all of the contact, as that may be only 11 Å thick", "the search is short and can miss the lowest arrangement, and the barriers have no image lowering or band bending", "the k-mesh is shifted to leave out the zone's centre, so states at a band's very edge aren't sampled; a negative barrier means that the Fermi level lies in the band, and its size is rough", "VASP supplied the band edges' small steps from the k-mesh to the true extrema, and the spin–orbit shift", "each face has one terminating atom for each of its outer atoms, and the search favoured arrangements that keep that layer on it under the contact"], "electron_barrier_eV": 0.87, "hole_barrier_eV": 4.43, "hse06_band_gap_eV": 5.3, "interface_energy_J_per_m2": -4.36, "interface_energy_with_no_reservoir_J_per_m2": -4.26, "values_are": "means over the cells", "cells_without_a_result": 0, "barrier_standard_error_eV": 0.23, "barrier_standard_error_is": "from the 0.23 eV by which such a contact's cells usually scatter", "chemical_potentials_against_the_elements_eV": {"C": 0.0, "Pd": -0.52, "Si": -1.04}, "cells": [{"contact_face": "(0001)", "contact_strains_percent": [2.9, 2.9], "area_angstrom2": 38.4, "formula": "C140F14Pd27Si14", "electron_barrier_eV": 0.87, "hole_barrier_eV": 4.43, "interface_energy_J_per_m2": -4.36, "k_mesh": [6, 6, 1], "largest_force_eV_per_angstrom": 0.114, "relaxation_settled": true, "thickest_mixed_layer_angstrom": 0.0, "contact_atoms": 41, "contact_atoms_over_3.6_angstrom_from_the_semiconductors": 41, "structure_from_the_learned_potential": {"lattice_angstrom": [[-1.259, 6.541, 0.0], [-5.035, -4.361, 0.0], [0.849, -3.411, 40.291]], "species": ["Pd", "Pd", "Pd", "Si", "Si", "Si", "Pd", "Pd", "Pd", "F", "F", "F", "F", "F", "F", "F", "C", "C", "C", "C", "C", "C", "C", "C", "C", "C", "C", "C", "C", "C", "C", "C", "C", "C", "C", "C", "C", "C", "C", "C", "C", "C", "C", "C", "C", "C", "C", "C", "C", "C", "C", "C", "C", "C", "C", "C", "C", "C", "C", "C", "C", "C", "C", "C", "C", "C", "C", "C", "C", "C", "C", "C", "C", "C", "C", "C", "C", "C", "C", "C", "C", "C", "C", "C", "C", "C", "C", "C", "C", "C", "C", "C", "C", "C", "C", "C", "C", "C", "C", "C", "C", "C", "C", "C", "C", "C", "C", "C", "C", "C", "C", "C", "C", "C", "C", "C", "C", "C", "C", "C", "C", "C", "C", "C", "C", "C", "C", "C", "C", "C", "C", "C", "C", "C", "C", "C", "C", "C", "C", "C", "C", "C", "C", "C", "C", "C", "C", "C", "C", "C", "C", "C", "C", "C", "C", "C", "F", "F", "F", "F", "F", "F", "F", "Pd", "Pd", "Pd", "Si", "Si", "Si", "Pd", "Pd", "Pd", "Pd", "Pd", "Pd", "Si", "Si", "Si", "Pd", "Pd", "Pd", "Pd", "Pd", "Pd", "Si", "Si", "Si", "Pd", "Pd", "Pd", "Pd", "Pd", "Pd", "Si", "Si"], "cartesian_positions_angstrom": [[-2.643, -0.687, -16.204], [-5.343, 1.681, -16.203], [-1.019, 2.513, -16.2], [-3.421, 3.347, -16.028], [-4.68, -0.288, -14.916], [-0.902, 0.442, -14.914], [-3.971, -2.565, -14.555], [-1.974, 4.603, -14.555], [-3.06, 1.466, -14.546], [-2.502, 4.371, -11.896], [-1.258, 2.19, -11.897], [-5.026, -0.015, -11.888], [-3.769, 2.17, -11.89], [-2.518, -0.017, -11.899], [-1.263, 6.525, -11.891], [-3.781, -2.16, -11.891], [-1.262, 2.181, -10.515], [-2.509, 4.363, -10.51], [-2.514, -0.002, -10.518], [-5.029, -0.003, -10.508], [-3.772, 2.178, -10.508], [-3.776, -2.182, -10.509], [-6.295, 2.179, -10.513], [-2.518, 2.91, -10.016], [-3.771, 0.724, -10.019], [-2.514, -1.458, -10.019], [-5.035, -1.458, -10.018], [-1.251, 5.088, -10.015], [-1.257, 0.728, -10.017], [-5.034, 2.904, -10.014], [-1.256, 0.725, -8.468], [-3.772, 0.725, -8.469], [-1.259, 5.087, -8.468], [-2.514, 2.907, -8.466], [-5.031, -1.458, -8.468], [-2.516, -1.456, -8.469], [-5.035, 2.902, -8.464], [-1.252, 3.634, -7.957], [-3.776, 3.632, -7.957], [-1.259, -0.73, -7.955], [-2.516, 1.453, -7.952], [-3.773, -0.73, -7.954], [-5.033, 1.447, -7.957], [-5.031, -2.907, -7.953], [-1.258, -0.726, -6.417], [-3.774, 3.633, -6.417], [-2.515, 1.452, -6.416], [-3.774, -0.727, -6.414], [-1.257, 3.63, -6.417], [-5.031, -2.906, -6.415], [-5.033, 1.45, -6.417], [-2.515, 4.361, -5.903], [-2.516, 0.001, -5.902], [-5.034, -0.005, -5.902], [-1.257, 2.175, -5.904], [-3.772, -2.182, -5.902], [-6.291, 2.181, -5.905], [-3.773, 2.178, -5.903], [-2.515, 4.357, -4.366], [-5.034, 0.0, -4.365], [-2.515, -0.003, -4.366], [-1.261, 2.18, -4.366], [-6.295, 2.182, -4.367], [-3.776, -2.18, -4.365], [-3.776, 2.178, -4.364], [-5.036, -1.455, -3.851], [-1.258, 5.089, -3.849], [-3.774, 0.724, -3.85], [-5.035, 2.907, -3.855], [-1.259, 0.725, -3.852], [-2.518, 2.907, -3.849], [-2.516, -1.455, -3.853], [-5.036, -1.454, -2.313], [-1.259, 5.088, -2.313], [-3.777, 0.727, -2.313], [-5.036, 2.907, -2.313], [-1.259, 0.727, -2.313], [-2.518, 2.907, -2.313], [-2.518, -1.454, -2.313], [-3.777, -0.727, -1.799], [-5.036, 1.454, -1.799], [-2.518, 1.454, -1.799], [-3.777, 3.634, -1.799], [-5.036, -2.907, -1.799], [-1.259, 3.634, -1.799], [-1.259, -0.727, -1.799], [-3.777, -0.727, -0.257], [-5.036, 1.454, -0.257], [-2.518, 1.454, -0.257], [-3.777, 3.634, -0.257], [-5.036, -2.907, -0.257], [-1.259, 3.634, -0.257], [-1.259, -0.727, -0.257], [-2.518, 0.0, 0.257], [-3.777, 2.18, 0.257], [-1.259, 2.18, 0.257], [-2.518, 4.361, 0.257], [-3.777, -2.18, 0.257], [-5.036, 0.0, 0.257], [-1.259, 6.541, 0.257], [-2.518, 0.0, 1.799], [-3.777, 2.18, 1.799], [-1.259, 2.18, 1.799], [-2.518, 4.361, 1.799], [-3.777, -2.18, 1.799], [-5.036, 0.0, 1.799], [-1.259, 6.541, 1.799], [-1.259, 0.727, 2.313], [-2.518, 2.907, 2.313], [-5.036, -1.454, 2.313], [-1.259, 5.088, 2.313], [-2.518, -1.454, 2.313], [-3.777, 0.727, 2.313], [-5.036, 2.907, 2.313], [-1.259, 0.724, 3.85], [-2.517, 2.903, 3.852], [-5.036, -1.458, 3.851], [-1.258, 5.082, 3.852], [-2.515, -1.457, 3.848], [-3.777, 0.722, 3.851], [-5.035, 2.902, 3.849], [-1.259, 3.628, 4.366], [-1.257, -0.73, 4.362], [-2.519, 1.449, 4.364], [-3.776, -0.733, 4.361], [-5.034, 1.45, 4.364], [-3.777, 3.633, 4.362], [-5.034, -2.911, 4.36], [-5.033, 1.446, 5.904], [-3.776, 3.626, 5.903], [-1.259, -0.732, 5.902], [-1.259, 3.627, 5.904], [-5.035, -2.912, 5.901], [-3.778, -0.731, 5.903], [-2.518, 1.448, 5.903], [0.003, -0.008, 6.414], [-1.259, 2.173, 6.416], [-3.775, 2.174, 6.416], [-2.517, 4.353, 6.416], [-5.038, -0.006, 6.415], [-3.778, -2.186, 6.416], [-2.519, -0.006, 6.416], [0.001, -0.009, 7.958], [-1.257, 2.174, 7.962], [-3.78, 2.168, 7.959], [-2.516, 4.35, 7.962], [-3.776, -2.193, 7.962], [-5.034, -0.013, 7.959], [-2.517, -0.009, 7.965], [-5.035, 2.897, 8.453], [-2.519, 2.896, 8.457], [-1.256, 5.077, 8.453], [-1.256, 0.72, 8.451], [-5.033, -1.462, 8.457], [-2.519, -1.465, 8.454], [-3.779, 0.718, 8.454], [-5.027, 2.905, 9.831], [-5.026, -1.462, 9.835], [-2.529, 2.889, 9.836], [-1.256, 0.726, 9.836], [-1.256, 5.084, 9.835], [-3.774, 0.727, 9.836], [-2.522, -1.467, 9.836], [-1.118, 1.196, 12.486], [-2.209, -1.938, 12.485], [-4.377, 0.571, 12.486], [-1.309, 3.577, 12.84], [-5.086, 2.85, 12.852], [-2.568, -0.057, 13.957], [-3.048, 2.446, 14.132], [-4.497, -1.723, 14.135], [-1.421, 5.646, 14.132], [-4.254, 0.528, 15.77], [-1.223, 1.109, 15.769], [-2.232, -1.807, 15.767], [-5.088, 2.852, 15.861], [-1.309, 3.578, 15.87], [-2.569, -0.059, 17.443], [-3.064, 2.496, 17.443], [-4.529, -1.763, 17.442], [-1.376, 5.633, 17.444], [-4.266, 0.527, 19.107], [-1.216, 1.117, 19.11], [-2.231, -1.818, 19.115], [-5.088, 2.851, 19.115], [-1.311, 3.577, 19.115], [-2.573, -0.055, 20.775], [-3.066, 2.49, 20.777], [-4.537, -1.758, 20.778], [-1.373, 5.634, 20.778], [-4.258, 0.524, 22.454], [-1.225, 1.107, 22.453], [-2.234, -1.809, 22.446], [-5.09, 2.85, 22.364], [-1.312, 3.575, 22.363]]}, "structure_relaxed_in_r2scan": {"lattice_angstrom": [[-1.259, 6.541, 0.0], [-5.035, -4.361, 0.0], [0.872, -3.443, 41.353]], "species": ["Pd", "Pd", "Pd", "Si", "Si", "Si", "Pd", "Pd", "Pd", "F", "F", "F", "F", "F", "F", "F", "C", "C", "C", "C", "C", "C", "C", "C", "C", "C", "C", "C", "C", "C", "C", "C", "C", "C", "C", "C", "C", "C", "C", "C", "C", "C", "C", "C", "C", "C", "C", "C", "C", "C", "C", "C", "C", "C", "C", "C", "C", "C", "C", "C", "C", "C", "C", "C", "C", "C", "C", "C", "C", "C", "C", "C", "C", "C", "C", "C", "C", "C", "C", "C", "C", "C", "C", "C", "C", "C", "C", "C", "C", "C", "C", "C", "C", "C", "C", "C", "C", "C", "C", "C", "C", "C", "C", "C", "C", "C", "C", "C", "C", "C", "C", "C", "C", "C", "C", "C", "C", "C", "C", "C", "C", "C", "C", "C", "C", "C", "C", "C", "C", "C", "C", "C", "C", "C", "C", "C", "C", "C", "C", "C", "C", "C", "C", "C", "C", "C", "C", "C", "C", "C", "C", "C", "C", "C", "C", "C", "F", "F", "F", "F", "F", "F", "F", "Pd", "Pd", "Pd", "Si", "Si", "Si", "Pd", "Pd", "Pd", "Pd", "Pd", "Pd", "Si", "Si", "Si", "Pd", "Pd", "Pd", "Pd", "Pd", "Pd", "Si", "Si", "Si", "Pd", "Pd", "Pd", "Pd", "Pd", "Pd", "Si", "Si"], "cartesian_positions_angstrom": [[-2.642, -0.642, -16.768], [-5.337, 1.735, -16.769], [-1.016, 2.569, -16.788], [-3.418, 3.4, -16.631], [-4.679, -0.229, -15.518], [-0.904, 0.492, -15.525], [-3.99, -2.506, -15.168], [-1.973, 4.653, -15.164], [-3.056, 1.524, -15.156], [-2.522, 4.361, -11.892], [-1.258, 2.18, -11.895], [-5.037, 0.0, -11.894], [-3.781, 2.176, -11.891], [-2.518, -0.001, -11.893], [-1.256, 6.542, -11.892], [-3.778, -2.176, -11.893], [-1.261, 2.18, -10.532], [-2.52, 4.36, -10.53], [-2.52, 0.0, -10.531], [-5.037, -0.0, -10.532], [-3.779, 2.182, -10.529], [-3.777, -2.18, -10.53], [-6.294, 2.181, -10.531], [-2.518, 2.907, -10.029], [-3.778, 0.727, -10.029], [-2.518, -1.453, -10.029], [-5.037, -1.454, -10.031], [-1.26, 5.088, -10.03], [-1.26, 0.726, -10.029], [-5.037, 2.908, -10.028], [-1.259, 0.727, -8.481], [-3.777, 0.726, -8.481], [-1.259, 5.088, -8.481], [-2.519, 2.907, -8.482], [-5.038, -1.454, -8.483], [-2.518, -1.453, -8.482], [-5.035, 2.908, -8.48], [-1.26, 3.634, -7.966], [-3.776, 3.635, -7.965], [-1.259, -0.727, -7.966], [-2.518, 1.453, -7.966], [-3.778, -0.728, -7.967], [-5.035, 1.454, -7.966], [-5.035, -2.907, -7.967], [-1.259, -0.727, -6.425], [-3.777, 3.634, -6.423], [-2.519, 1.454, -6.424], [-3.777, -0.727, -6.425], [-1.26, 3.634, -6.424], [-5.036, -2.907, -6.425], [-5.036, 1.454, -6.424], [-2.518, 4.361, -5.91], [-2.518, -0.0, -5.911], [-5.036, -0.0, -5.912], [-1.259, 2.18, -5.911], [-3.777, -2.181, -5.909], [-6.294, 2.18, -5.911], [-3.777, 2.18, -5.908], [-2.518, 4.361, -4.368], [-5.035, -0.0, -4.371], [-2.517, 0.001, -4.369], [-1.258, 2.181, -4.369], [-6.294, 2.18, -4.369], [-3.776, -2.181, -4.367], [-3.777, 2.181, -4.367], [-5.034, -1.453, -3.856], [-1.258, 5.087, -3.856], [-3.776, 0.726, -3.856], [-5.036, 2.906, -3.855], [-1.258, 0.727, -3.856], [-2.516, 2.907, -3.856], [-2.517, -1.453, -3.856], [-5.036, -1.454, -2.313], [-1.259, 5.088, -2.313], [-3.777, 0.727, -2.313], [-5.036, 2.907, -2.313], [-1.259, 0.727, -2.313], [-2.518, 2.907, -2.313], [-2.518, -1.454, -2.313], [-3.777, -0.727, -1.799], [-5.036, 1.454, -1.799], [-2.518, 1.454, -1.799], [-3.777, 3.634, -1.799], [-5.036, -2.907, -1.799], [-1.259, 3.634, -1.799], [-1.259, -0.727, -1.799], [-3.777, -0.727, -0.257], [-5.036, 1.454, -0.257], [-2.518, 1.454, -0.257], [-3.777, 3.634, -0.257], [-5.036, -2.907, -0.257], [-1.259, 3.634, -0.257], [-1.259, -0.727, -0.257], [-2.518, 0.0, 0.257], [-3.777, 2.18, 0.257], [-1.259, 2.18, 0.257], [-2.518, 4.361, 0.257], [-3.777, -2.18, 0.257], [-5.036, 0.0, 0.257], [-1.259, 6.541, 0.257], [-2.518, 0.0, 1.799], [-3.777, 2.18, 1.799], [-1.259, 2.18, 1.799], [-2.518, 4.361, 1.799], [-3.777, -2.18, 1.799], [-5.036, 0.0, 1.799], [-1.259, 6.541, 1.799], [-1.259, 0.727, 2.313], [-2.518, 2.907, 2.313], [-5.036, -1.454, 2.313], [-1.259, 5.088, 2.313], [-2.518, -1.454, 2.313], [-3.777, 0.727, 2.313], [-5.036, 2.907, 2.313], [-1.259, 0.73, 3.854], [-2.518, 2.908, 3.855], [-5.036, -1.452, 3.855], [-1.258, 5.088, 3.854], [-2.517, -1.453, 3.854], [-3.777, 0.728, 3.854], [-5.036, 2.909, 3.855], [-1.259, 3.635, 4.367], [-1.257, -0.725, 4.365], [-2.518, 1.455, 4.368], [-3.776, -0.726, 4.367], [-5.035, 1.454, 4.369], [-3.776, 3.635, 4.369], [-5.035, -2.906, 4.369], [-5.033, 1.454, 5.911], [-3.776, 3.635, 5.911], [-1.258, -0.725, 5.908], [-1.26, 3.634, 5.909], [-5.037, -2.906, 5.911], [-3.777, -0.726, 5.909], [-2.517, 1.455, 5.91], [0.002, -0.0, 6.422], [-1.258, 2.181, 6.426], [-3.776, 2.182, 6.424], [-2.517, 4.362, 6.423], [-5.035, -0.001, 6.423], [-3.777, -2.18, 6.423], [-2.517, 0.0, 6.422], [0.001, 0.0, 7.97], [-1.26, 2.181, 7.973], [-3.775, 2.182, 7.972], [-2.515, 4.362, 7.971], [-3.776, -2.179, 7.97], [-5.034, 0.0, 7.97], [-2.518, 0.001, 7.97], [-5.035, 2.908, 8.473], [-2.517, 2.91, 8.476], [-1.256, 5.088, 8.474], [-1.258, 0.726, 8.471], [-5.036, -1.453, 8.474], [-2.516, -1.453, 8.471], [-3.776, 0.728, 8.473], [-5.035, 2.906, 9.835], [-5.035, -1.452, 9.837], [-2.518, 2.906, 9.838], [-1.264, 0.725, 9.834], [-1.258, 5.088, 9.835], [-3.772, 0.723, 9.836], [-2.519, -1.449, 9.834], [-1.098, 1.211, 12.982], [-2.186, -1.922, 12.983], [-4.381, 0.597, 12.986], [-1.294, 3.592, 13.351], [-5.068, 2.871, 13.365], [-2.548, -0.04, 14.447], [-3.025, 2.452, 14.59], [-4.471, -1.698, 14.59], [-1.405, 5.666, 14.611], [-4.217, 0.54, 16.244], [-1.203, 1.157, 16.252], [-2.235, -1.814, 16.251], [-5.093, 2.867, 16.344], [-1.312, 3.61, 16.341], [-2.536, -0.045, 17.912], [-3.046, 2.509, 17.948], [-4.52, -1.73, 17.949], [-1.352, 5.649, 17.925], [-4.23, 0.544, 19.585], [-1.203, 1.132, 19.588], [-2.219, -1.794, 19.59], [-5.081, 2.867, 19.59], [-1.301, 3.604, 19.59], [-2.538, -0.042, 21.265], [-3.049, 2.506, 21.229], [-4.521, -1.726, 21.229], [-1.349, 5.651, 21.251], [-4.219, 0.54, 22.938], [-1.203, 1.158, 22.926], [-2.232, -1.813, 22.922], [-5.094, 2.869, 22.836], [-1.312, 3.61, 22.837]]}}], "notes_on_the_results": {"notes": ["the search could add or remove atoms at the chemical potentials given, as if from a reservoir, and the interface energy includes what that gained; had the two crystals been their only source, with pure elements left over, the same cells would give −4.26 J/m², or less if those elements reacted in turn"]}, "run_times": ["structure search with the learned potential PET-MAD (195 atoms): 1,127 s on 16 vCPUs (AMD EPYC).", "r²SCAN relaxation in our DFT code (195 atoms): 381 s on 16 vCPUs (Intel Xeon).", "r²SCAN single point in our DFT code (195 atoms): 1,529 s on 16 vCPUs (Intel Xeon)."]}